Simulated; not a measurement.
{"formula": "Co2Rh9Pt", "space_group": "P4/mmm", "property": "altermagnetism and spin splitting", "method": {"name": "r²SCAN", "program": "dft", "known_error": "Its classing of a given order agreed with a second analysis for all 137 antiferromagnets in our tests, so it is as sure as the calculated order and structure."}, "notes": ["The values leave out spin–orbit coupling.", "The remaining notes are on the crystal's structure and ground state.", "r²SCAN puts the magnetic metals Cr, Fe and Co too low in energy beside many of their compounds, so one that has been made can seem unstable, most of all where that element is among its competing phases.", "r²SCAN can give a metal moments that are too large, or that the real one lacks, and can choose the wrong order."], "values": {"is_altermagnet": false, "largest_spin_moment_within_a_sphere_μB": 2.27}, "structure": {"cell": {"a": 3.796, "c": 11.287}, "sites": [["Co", "2g", 0, 0, 0.3354], ["Rh", "1c", 0.5, 0.5, 0], ["Rh", "2e", 0, 0.5, 0.5], ["Rh", "2h", 0.5, 0.5, 0.3359], ["Rh", "4i", 0, 0.5, 0.1737], ["Pt", "1a", 0, 0, 0]], "relaxed_in": "r²SCAN", "starting_structure": "a calculated one from the Alexandria database"}, "ground_state": {"method": "r²SCAN", "program": "dft", "energy_above_hull_meV_per_atom": 40, "magnetic_order": "antiferromagnetic"}, "notes_on_the_results": {"notes": ["In the calculated order, spins are parallel out to 6.53 Å, and opposed in all of the Co–Co pairs at 7.57 Å and in none at 7.59 Å. The real crystal's pattern can be another.", "It isn't an altermagnet, since a translation takes one spin's atoms to the other's, which makes the two spins' bands the same at every k-point. None of the orders that were searched is one."]}}